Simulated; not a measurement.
{"formula": "Sc3Co2", "space_group": "C2/m", "property": "magnetic ordering temperature, exchange couplings and magnons", "method": {"name": "r²SCAN linear response, with a classical Monte Carlo", "program": "The DFT code and UppASD 6.0.2"}, "notes": ["These values belong to the calculated collinear order, which may well not be the real one, and another order would have others.", "The spins are turned slightly, with all the electrons free to relax, and the energy is mapped on E = −Σ J e·e over pairs of unit vectors, so a positive J favours parallel spins.", "The Curie–Weiss temperature is much rougher than an ordering temperature, and can have the wrong sign where couplings compete.", "A coupling's neighbours are the number of such pairs that an atom of its first site has, on average.", "An element's sites are numbered as they come in the structure.", "The remaining notes are on the crystal's structure and ground state.", "r²SCAN puts the magnetic metals Cr, Fe and Co too low in energy beside many of their compounds, so one that has been made can seem unstable, most of all where that element is among its competing phases.", "r²SCAN can give a metal moments that are too large, or that the real one lacks, and can choose the wrong order."], "caution": "Some of these results are doubtful; see the notes after them.", "structure": {"cell": {"a": 13.387, "b": 3.32, "c": 8.797, "beta": 112.29}, "sites": [["Sc", "4i", 0.1009, 0, 0.1933], ["Sc", "4i", 0.36, 0, 0.108], ["Sc", "4i", 0.3642, 0, 0.4705], ["Co", "4i", 0.0265, 0, 0.6551], ["Co", "4i", 0.2467, 0, 0.7765]], "relaxed_in": "r²SCAN", "starting_structure": "a calculated one, made by putting other elements into a structure from the Materials Project or the Crystallography Open Database and relaxing it with the learned potential PET-OMat"}, "values": {"neel_temperature_K": 284, "mean_field_temperature_K": 435, "curie_weiss_temperature_K": 304, "model_keeps_the_order": true, "magnon_bandwidth_meV": 434, "fastest_magnon_speed_km_per_s": 50, "slowest_magnon_speed_km_per_s": 14, "mean_spins_by_hirshfeld_partitioning_μB": {"Co1": 0.89, "Co2": 0.81}, "chief_couplings": [{"pair": "Co1–Co1", "distance_Å": 2.55, "neighbours": 1, "spins": "opposed", "J_meV": 6.5}, {"pair": "Co1–Co1", "distance_Å": 3.32, "neighbours": 2, "spins": "parallel", "J_meV": 21.5}, {"pair": "Co1–Co1", "distance_Å": 4.18, "neighbours": 2, "spins": "opposed", "J_meV": -4.8}, {"pair": "Co1–Co2", "distance_Å": 2.73, "neighbours": 1, "spins": "parallel", "J_meV": 18.2}, {"pair": "Co1–Co2", "distance_Å": 4.15, "neighbours": 1, "spins": "opposed", "J_meV": 2.4}, {"pair": "Co1–Co2", "distance_Å": 4.58, "neighbours": 2, "spins": "parallel", "J_meV": 2.6}, {"pair": "Co2–Co2", "distance_Å": 3.32, "neighbours": 2, "spins": "parallel", "J_meV": 29.1}, {"pair": "Co2–Co2", "distance_Å": 4.24, "neighbours": 2, "spins": "opposed", "J_meV": -7.2}, {"pair": "Co2–Co2", "distance_Å": 6.64, "neighbours": 2, "spins": "parallel", "J_meV": 7.7}]}, "ground_state": {"method": "r²SCAN", "program": "dft", "energy_above_hull_meV_per_atom": 105, "magnetic_order": "antiferromagnetic"}, "notes_on_the_results": {"notes": ["In this calculation it is a metal. The moments on Sc1 (0.49 μB) and Sc2 (0.24 μB) count as induced, and not as spins. Induced moments are by Hirshfeld's partitioning. The spins of Co1 and Co2 are given the atoms' own moments, by Hirshfeld's partitioning, since the DFT code's figure for the moment that turns with each is much smaller, or of the other sign. The magnons depend on that choice, and are rough.", "All of one atom's couplings add up to: Co1 +83.6, Co2 +125 meV. In such a sum each counts as positive where it favours this order. The model fades them out between 12 and 24 Å, and each sum is of the faded ones, though the chief couplings are given whole. In the model, parallel spins lie 13 meV per spin above this order, with the structure held.", "In the model this order is stable against every small turn, so no spiral, canting or other order lies lower.", "Moments this small change their size as they turn, which the model leaves out, so the temperatures may be wrong by a factor of two or more.", "The magnons are from linear spin-wave theory without anisotropy. The higher magnons would be broadened by the electrons' spin flips. The model holds these small moments at a fixed size, so its magnons may be far off.", "The response is on a k-mesh of 480 points, with a smearing of 0.1 eV.", "A metal's distant couplings converge slowly. In our test on 142 metals of up to 16 atoms, by the force theorem, a k-mesh 1.5 times as fine, with the couplings faded out by 36 Å, changed the mean-field temperature by a median 1%. It changed those stiffnesses and magnon speeds that we would give as values by a median 3%, and one in ten by over 14%, and it reversed the order's stability against small turns in 9 of the metals."]}, "run_times": {"this_property": ["r²SCAN single point (10 atoms, 96 k-points, spin-polarised, light settings): 26 s on 4 vCPUs (AMD EPYC).", "r²SCAN single point with exchange couplings (10 atoms, 480 k-points, spin-polarised): 28 min on 16 vCPUs (Intel Xeon).", "UppASD, classical Heisenberg Monte Carlo temperature scan with the model's ground state and spin waves (4 spins and 2,537 couplings per cell, supercells of some thousands of spins): 5.3 min on 4 vCPUs (AMD EPYC).", "Together these used 7.8 vCPU-hours."]}}